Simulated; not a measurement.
{"formula": "Sr2CrTaO6", "space_group": "Fm-3m", "property": "band gap", "method": {"name": "HSE06, without phonons or spin–orbit coupling, but for the values that name the coupling", "program": "dft", "known_error": "In our tests on 44 magnetic insulators of 3d metals, HSE06 missed the measured gap, mostly an edge of absorption, by 0.7 eV on average, and was usually too wide."}, "notes": ["Whether the gap is direct is judged in the zone of the magnetic cell, which is twice as large as the crystal's primitive cell and folds its bands.", "Excitations within a partly filled d shell can absorb light far below this gap.", "That is with the moments along c, and is only an estimate, since a magnet's band edges may be other states in the two methods.", "The remaining notes are on the crystal's structure and ground state.", "r²SCAN+U can choose the wrong magnetic order, or give one to a crystal that really has none."], "values": {"band_gap_eV": 3.8, "gap_type": "indirect", "least_direct_gap_eV": 4.12, "band_gap_with_spin_orbit_eV": 3.79, "sizes_of_the_largest_moments_within_atomic_spheres_μB": {"Cr": 2.4}}, "structure": {"cell": {"a": 7.895}, "sites": [["Sr", "8c", 0.25, 0.25, 0.25], ["Cr", "4a", 0, 0, 0], ["Ta", "4b", 0.5, 0.5, 0.5], ["O", "24e", 0.25, 0, 0]], "relaxed_in": "r²SCAN+U (U = 1 eV on Cr)", "starting_structure": "a calculated one from the Materials Project"}, "ground_state": {"method": "r²SCAN+U", "program": "dft", "energy_above_hull_meV_per_atom": 0, "band_gap_eV": 2.59, "band_gap_with_spin_orbit_eV": 2.58, "magnetic_order": "antiferromagnetic"}, "notes_on_the_results": {"notes": ["The gap with spin–orbit coupling is HSE06's, less the 0.01 eV that the coupling takes from the gap in r²SCAN+U on this structure."]}, "run_times": {"this_property": ["HSE06 single point with band energies (20 atoms, 32 k-points, bands at 1 k-point, spin-polarised): 62 s on 16 vCPUs (AMD EPYC)."]}}